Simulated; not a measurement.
{"formula": "In2GeSe", "space_group": "I-42d", "property": "point defect", "of": {"defect": "F on Se's site"}, "method": {"name": "DD-RSH-CAM supercell at one k-point, with the atoms held where r²SCAN+rVV10 left them after a search in PBEsol, and corrected for its size", "program": "VASP 6.6.1, with our DFT code for the band gap and the permittivities, and pydefect 0.10.1 for the correction", "known_error": "Seventeen donors' levels were 0.19 eV from measured ones on average, but the six deeper than 0.1 eV were 0.4 off and the worst 1.7."}, "notes": ["Those differ slightly, which adds to the error of any difference between the runs, and can by itself fail a check.", "Charges from +1 to −1 were calculated, in a supercell of 48 atoms whose images lie 11.5 Å apart. There, at one mean-value k-point, away from Γ, VASP relaxed twelve defect structures with PBEsol, and then, with r²SCAN+rVV10, the best at each charge that the defect held. A relaxation stops, often at its first step in the second functional, once it is predicted to gain under 4 meV more in the first or 8 meV in the second, and that gain is counted. One that runs out of steps may have up to 50 meV left. The size correction (after Kumagai and Oba) uses a static permittivity of 15.5 to 17.1 by axis, from our DFT code's perturbation theory with r²SCAN. That functional gives this crystal a direct gap of only 0.24 eV, so the permittivity is a rough one, from a coarse k-mesh that avoids the points of high symmetry.", "VASP then ran DD-RSH-CAM on four of the defect's structures and on the perfect cell, with the atoms held. Those are the states that were stable in r²SCAN or might become so, and the hybrid hasn't tested any other charge. The valence-band top is the perfect cell's highest level, moved by r²SCAN's step from its k-point to the true top, and the gap of 0.5 eV is DD-RSH-CAM's by our DFT code. DD-RSH-CAM's share of exact exchange falls from 100% at short range to 7% at long range, which is the inverse of the crystal's electronic permittivity, and is half way between at 0.4 Å.", "Only the nearest neighbours are listed, so longer bonds may be left out."], "caution": "Some of these results are doubtful; see the notes after them.", "values": {"host_band_gap_eV": 0.55, "stable_charges": [1, 0], "further_charges_may_be_stable": true, "transition_levels": [{"charges": "+1/0", "above_valence_band_eV": null, "below_conduction_band_eV": null}]}, "structure": {"cell": {"a": 6.122, "c": 12.458}, "sites": [["In", "8d", 0.2283, 0.25, 0.125], ["Ge", "4a", 0, 0, 0], ["Se", "4b", 0, 0, 0.5]], "relaxed_in": "r²SCAN+rVV10", "starting_structure": "a calculated one from the Alexandria database"}, "ground_state": {"method": "r²SCAN+rVV10", "program": "our DFT code", "energy_above_hull_meV_per_atom": 15, "magnetic_order": "none"}, "notes_on_the_results": {"notes": ["As the Fermi level rises through the gap, the defect's charge goes from +1 to 0. (+1/0) isn't settled: at a charge of 0, not every starting structure settled in the search for a distortion that traps its electron. It isn't known whether the defect can turn negative.", "Counting from the valence-band top, the study from r²SCAN+rVV10's energies, in HSE06's gap of 0.5 eV, has (+1/0) not settled.", "At a charge of +1, it has 3 In at 2.34 to 2.48 Å, where Se had 4 In at 2.74 Å (of which 1 In is now 3.73 Å away), and lies 0.6 Å off the site.", "These further numbers aren't settled. Another state at a charge of 0 isn't counted, since a carrier has a wide orbital, which in so small a cell gains too much by exchange with itself. If it is counted, then by DD-RSH-CAM's own states, at +1, 0 and −1, (+1/0) lies 0.39 eV inside the conduction band. The energy of so spread a hole depends on the cell. At its one k-point, the perfect crystal's highest filled level lies 0.10 eV below the valence-band top, and the hole gains up to 0.13 eV by exchange with itself.", "The remaining notes are on the crystal's structure and ground state.", "In r²SCAN+rVV10, a gap as narrow as this crystal's is often half the real one, or less."]}, "run_times": {"this_property": ["Our DFT code, r²SCAN DFPT permittivity and Born charges with their ground state (8 atoms, 200 k-points, 10×10×10 k-mesh for the density and further k-points of its own for the field's response): 5.5 min on 4 vCPUs (Intel Xeon Platinum 8488C).", "Our DFT code, RPA@r²SCAN dielectric matrix at one q-point with its ground state (8 atoms, 4 k-points, 974 empty bands, 150 eV screening cutoff): 23 s on 16 vCPUs (AMD EPYC).", "Our DFT code, DD-RSH-CAM single point (8 atoms, 75 k-points): 55 s on 16 vCPUs (AMD EPYC).", "Our DFT code, DD-RSH-CAM's screened stand-in single point with band energies, 2 runs (8 atoms, 75 k-points): 92 s (bands at 1 k-point) and 99 s (bands at 3 k-points) on 16 vCPUs (AMD EPYC).", "Our DFT code, r²SCAN single point, 2 runs (8 atoms): 6 s (36 k-points) and 12 s (200 k-points) on 4 vCPUs (AMD EPYC).", "Our DFT code, r²SCAN single point with band energies, 4 runs (8 atoms): from 7 s (75 k-points, bands at 4 k-points) to 19 s (5×5×5 k-mesh, bands at 70 k-points) on 4 vCPUs, summing to 47 s.", "Our DFT code, HSE06 single point with band energies, 2 runs (8 atoms, 75 k-points): 56 s (bands at 1 k-point) and 68 s (bands at 3 k-points) on 16 vCPUs (AMD EPYC).", "Our DFT code, r²SCAN DFPT permittivity and Born charges with their ground state (8 atoms, 32 k-points): 7.5 min on 4 vCPUs (Intel Xeon 6975P-C).", "Our DFT code, r²SCAN DFPT Γ-point phonons with their ground state (8 atoms, 32 k-points): 12 min on 4 vCPUs (Intel Xeon 6975P-C).", "pydefect, finite-size charge corrections, 12 runs: 2 to 3 s each on 4 vCPUs, summing to 27 s.", "Its runs, timed or not, include those on the perfect crystal, and the semilocal search for the defect's structures."]}}